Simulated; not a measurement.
{"title": "On bare α-Al₂O₃(0001), B(CH₃)₃ converts the oxide: one Al atom leaves with CH₃ ligands, and the rest of the reagent stays", "sort": "conversion", "process": "A model of a step in thermal atomic layer etching. Materials and reagents are varied systematically, so this pair needn't be a known or workable etch.", "surface": "bare α-Al₂O₃(0001). The reacting atom is one of the top Al atoms, chosen for its low coordination. It starts with 3 O as neighbours.", "notation": "Each energy is that of its equation's right side less the left, so it's negative where energy is released. What isn't in square brackets is a gas.", "series": [{"series": "On oxides, B(CH₃)₃ converts the oxide: a metal atom leaves with CH₃ ligands, and the rest of the reagent stays", "what_changes": "the surface", "here": "bare α-Al₂O₃(0001)"}, {"series": "On bare α-Al₂O₃(0001), a reagent converts the oxide: one Al atom leaves with CH₃ ligands, and the rest of the reagent stays", "what_changes": "the reagent", "here": "B(CH₃)₃"}, {"series": "On bare α-Al₂O₃(0001), M(CH₃)₃ converts the oxide: one Al atom leaves with CH₃ ligands, and the rest of the reagent stays", "what_changes": "the central atom M", "here": "B"}], "method": {"slab": "The slab was cut from the bulk crystal, with 4 Al–O₃–Al layers, of which the lowest is held. Its back is bare and relaxed. For this record DFT relaxed all but the 35 held atoms of the slab's 140 (Al₅₆O₈₄), in a periodic cell of 12.58 by 12.58 Å at 120° (1.37 nm²) that is 27.5 Å high.", "dft": "Plane-wave PAW DFT in our DFT code, with a cutoff of 570 eV (around which the plane waves fade out), the Γ point alone, Gaussian smearing of 0.02 eV and a dipole correction. Each gas is one molecule in a box, at the same cutoff. Structures were converged on r²SCAN+rVV10's own forces, to 0.03 eV/Å unless a doubt says otherwise, by our optimiser, in which a learned potential only chooses the next point. Each energy is then a single point with a search for lower electronic states, magnetic ones included. The values in HSE06-D3(BJ), rev-vdW-DF2, RPBE and ωB97M-V are such single points on r²SCAN+rVV10's structures, and not those methods' own minima or saddles. RPBE has no dispersion term, so can put a state that dispersion binds, as it does a large adsorbed molecule, far too high.", "search": "Each changed surface was searched with the potential PET-MAD-S 1.6, learned from r²SCAN without spin, with D3(BJ) added, in 432 relaxations from random starts, short hot dynamics, ligands placed anew and hops of anions. Only forms in which every ligand is whole and bonded to some metal atom or the new centre, and no other metal atom has moved by over 1.6 Å, were counted. Those counts include a deeper search, from new starts and with more moves of anions, for the surface with 1 B in place of its Al atom. Molecules' shapes and spins were searched with the learned potential OrbMol-v2. DFT relaxed the lowest one or few of each, and its own lowest is given. A lower form may exist."}, "known_errors": ["This sort of step hasn't been checked against measurements on surfaces.", "A search with twice the effort and another seed led DFT to a form of one of the changed surfaces over 0.1 eV lower in 11 of 46 repeated cases (by up to 1.33 eV). Those repeats were made without any deeper search. On halides, slabs with 1.5 to 2.1 times the atoms changed 12 cases' energies by 0.076 eV on average (2.1% of their mean size), and by at most 0.22. VASP, on the same structures and where it found the same total moments, changed 26 cases' energies by 0.035 eV on average (1.3% of their mean size), and by at most 0.18. A finer k-mesh changed 24 cases' energies by 0.007 eV on average (0.2% of their mean size), and by at most 0.08.", "With two or more ligands on the atom, one search alone can miss a far lower form. ", "Molecules and crystals passed our check of the changes between like cases, against measured or tabulated enthalpies, which include the vibrations that these energies lack. r²SCAN+rVV10's mean errors, with their shares of the enthalpies' mean size, were 0.17 eV (5%) for 19 sublimations of halides, 0.10 eV (9%) for 13 gaseous dimers and adducts, 0.31 eV (33%) for 9 gas reactions that each exchange two to four F for Cl (half of it from InF₃ alone) and 0.33 eV (35%) for 4 reactions that form gaseous acetylacetonates. In the first two groups its values mostly lie above the enthalpies. On r²SCAN+rVV10's structures the four shares were 4, 8, 50 and 52% in HSE06-D3(BJ); 11, 10, 39 and 46% in rev-vdW-DF2; 43, 42, 41 and 53% in RPBE; 4, 5, 35 and 24% in ωB97M-V.", "Energies are electronic ones, extrapolated to no smearing, with no zero-point, thermal or entropy terms and no spin–orbit coupling. They hold for this slab and coverage, and the slab's size wasn't varied for this case.", "These are differences between minima. No barrier was calculated, nor any decomposition of the ligands, and each gas is the one written molecule, though some would condense or form larger ones.", "A conversion counts from the free reagent and the bare surface, so it includes the binding of all that stays. The merely adsorbed reagent may lie far lower, so a negative value doesn't show that the oxide is etched."], "values": [{"quantity": "energy of the conversion", "definition": "[the starting surface] + B(CH₃)₃ → [the surface with 1 B in place of its Al atom] + Al(CH₃)₃", "eV": {"r²SCAN+rVV10": 0.93, "HSE06-D3(BJ)": 1.02, "rev-vdW-DF2": 0.68, "RPBE": 0.37, "ωB97M-V": 0.84}, "agreement": "The 4 methods with dispersion agree on the sign, and span 0.34 eV, or 37% of r²SCAN+rVV10's value. RPBE, without dispersion, has the same sign as r²SCAN+rVV10."}], "states": {"about": "All of these are r²SCAN+rVV10's, unless a key names another method. An atom's number is its place in the cell, and a bonded neighbour is any atom within about 1.3 times the sum of the covalent radii. A slab's gap and edges are those of the whole thin slab at its k-points, surface states and underside included, so they aren't the material's own. Where a molecule has no bound empty level, its LUMO is a state of its box. The dipole is the whole cell's, and is positive where its positive end is on top. Numbers differ from state to state. Positions are those of the reacting atom, its ligands and their bonded neighbours, or of the atoms around a vacancy, with the vacuum along +z.", "each": [{"state": "the starting surface", "formula": "Al₅₆O₈₄", "bonded_neighbours_Å": {"Al139": "O130 1.69, O126 1.69, O118 1.69"}, "bonds_that_tie_it_to_the_surface_Å": {"Al139": [1.69, 1.69, 1.69]}, "bader_charges_e": {"Al139": 2.55}, "gap_eV": {"r²SCAN+rVV10": 5.37, "HSE06-D3(BJ)": 6.18}, "band_edges_from_the_vacuum_eV": {"r²SCAN+rVV10": {"highest_filled": -6.65, "lowest_empty": -1.28}, "HSE06-D3(BJ)": {"highest_filled": -7.37, "lowest_empty": -1.19}}, "dipole_e_Å": 0.01, "positions_Å": "O118 10.56 3.56 12.62; O126 8.71 5.81 12.62; O130 7.69 3.08 12.62; Al139 8.98 4.15 12.76"}, {"state": "B(CH₃)₃", "formula": "BC₃H₉", "bonded_neighbours_Å": {"B1": "C10 1.57, C2 1.57, C6 1.57"}, "bader_charges_e": {"B1": 2.08, "C10": -0.67}}, {"state": "the surface with 1 B in place of its Al atom", "formula": "Al₅₅BO₈₄", "bonded_neighbours_Å": {"B140": "O126 1.39, O118 1.39, O130 1.39"}, "bonds_that_tie_it_to_the_surface_Å": {"B140": [1.39, 1.39, 1.39]}, "bader_charges_e": {"B140": 2.43}, "gap_eV": {"r²SCAN+rVV10": 5.4, "HSE06-D3(BJ)": 6.23}, "band_edges_from_the_vacuum_eV": {"r²SCAN+rVV10": {"highest_filled": -6.85, "lowest_empty": -1.45}, "HSE06-D3(BJ)": {"highest_filled": -7.59, "lowest_empty": -1.37}}, "dipole_e_Å": -0.15, "positions_Å": "O118 10.28 3.66 12.52; O126 8.76 5.52 12.52; O130 7.91 3.27 12.52; B140 8.98 4.15 12.57"}, {"state": "Al(CH₃)₃", "formula": "AlC₃H₉", "bonded_neighbours_Å": {"Al1": "C2 1.95, C10 1.95, C6 1.95"}, "bader_charges_e": {"Al1": 2.35, "C2": -0.75, "C6": -0.75, "C10": -0.75}, "homo_lumo_gap_eV": {"r²SCAN+rVV10": 5.76, "HSE06-D3(BJ)": 6.41}, "positions_Å": "Al1 8.61 8.16 8.60; C2 8.59 7.18 6.91; H3 7.78 6.46 6.83; H4 8.52 7.86 6.05; H5 9.53 6.63 6.78; C6 7.42 7.62 10.05; H7 7.60 6.58 10.34; H8 7.52 8.23 10.95; H9 6.37 7.66 9.74; C10 9.84 9.66 8.85; H11 9.34 10.53 9.27; H12 10.62 9.39 9.57; H13 10.35 9.97 7.93"}]}, "run_times": ["r²SCAN+rVV10 relaxation in our DFT code, with the learned potential PET-MAD choosing the steps, 2 runs (140 atoms): 36 to 46 s each on 16 vCPUs (AMD EPYC).", "r²SCAN+rVV10 single point in our DFT code, with a search for lower electronic states, 2 runs (140 atoms): 47 to 68 s each on 16 vCPUs (AMD EPYC).", "search for low forms with the learned potential PET-MAD and D3(BJ), 4 runs (140 to 142 atoms): 1,704 to 5,005 s each on 16 vCPUs (AMD EPYC, Intel Xeon).", "search for low forms with the learned potential PET-MAD and D3(BJ) (140 atoms): 2,277 s on 32 vCPUs (Intel Xeon).", "rev-vdW-DF2 single point in our DFT code, with a search for lower electronic states, 2 runs (140 atoms): 32 to 83 s each on 16 vCPUs (AMD EPYC, Intel Xeon).", "RPBE single point in our DFT code, with a search for lower electronic states, 2 runs (140 atoms): 20 to 43 s each on 16 vCPUs (AMD EPYC).", "HSE06-D3(BJ) single point in our DFT code, with a search for lower electronic states, 2 runs (140 atoms): 15 to 16 s each on one H200.", "ωB97M-V single point in our DFT code, with a search for lower electronic states, 2 runs (140 atoms): 20 to 22 s each on one H200.", "search for a molecule's low forms with the learned potential OrbMol-v2, 2 runs (13 atoms): 18 to 21 s each on 8 vCPUs (AMD EPYC).", "r²SCAN+rVV10 relaxation of a molecule in our DFT code, with the learned potential OrbMol-v2 choosing the steps, 2 runs (13 atoms): 19 to 20 s each on 16 vCPUs (AMD EPYC).", "r²SCAN+rVV10 single point of a molecule in our DFT code, with a search for lower electronic states, 2 runs (13 atoms): 42 to 50 s each on 8 vCPUs (AMD EPYC).", "rev-vdW-DF2 single point of a molecule in our DFT code, with a search for lower electronic states, 2 runs (13 atoms): 24 to 33 s each on 8 vCPUs (AMD EPYC).", "RPBE single point of a molecule in our DFT code, with a search for lower electronic states, 2 runs (13 atoms): 14 to 19 s each on 8 vCPUs (AMD EPYC).", "HSE06-D3(BJ) single point of a molecule in our DFT code, with a search for lower electronic states, 2 runs (13 atoms): 39 to 41 s each on 8 vCPUs (AMD EPYC).", "a run of our DFT code that needed more memory, 2 runs (13 atoms): 31 to 47 s each on 8 vCPUs (AMD EPYC).", "ωB97M-V single point of a molecule in our DFT code, with a search for lower electronic states, 2 runs (13 atoms): 16 to 19 s each on one H200."]}